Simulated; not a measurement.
{"formula": "Li2SrGeS4", "space_group": "I-42m", "property": "point defect", "of": {"defect": "Li on Ge's site"}, "method": {"name": "HSE06 supercell at one k-point, with the atoms held where r²SCAN left them after a search in PBEsol, and corrected for its size", "program": "VASP 6.6.1, with our DFT code for the band gap and the permittivities, and pydefect 0.10.1 for the correction"}, "notes": ["Charges from +3 to −3 were calculated, in a supercell of 48 atoms whose images lie 10.2 Å apart. There, at one mean-value k-point, away from Γ, VASP relaxed 24 defect structures with PBEsol, and then, with r²SCAN, the best at each charge that the defect held. A relaxation stops, often at its first step in the second functional, once it is predicted to gain under 4 meV more in the first or 8 meV in the second, and that gain is counted. One that runs out of steps may have up to 50 meV left. The size correction (after Kumagai and Oba) uses a static permittivity of 8.7 to 9.9 by axis.", "The remaining notes are on the crystal's structure and ground state.", "The gap in r²SCAN is typically 20 to 30% too narrow, by our tests."], "caution": "Some of these results are doubtful; see the notes after them.", "values": {"host_band_gap_eV": 3.25, "stable_charges": [3, 1, -1, -3], "further_charges_may_be_stable": true, "transition_levels": [{"charges": "+3/+1", "above_valence_band_eV": 0.55, "below_conduction_band_eV": 2.69}, {"charges": "+1/-1", "above_valence_band_eV": 1.22, "below_conduction_band_eV": 2.02}, {"charges": "-1/-3", "above_valence_band_eV": 2.34, "below_conduction_band_eV": 0.91}]}, "structure": {"cell": {"a": 6.56, "c": 7.822}, "sites": [["Li", "4d", 0, 0.5, 0.25], ["Sr", "2a", 0, 0, 0], ["Ge", "2b", 0, 0, 0.5], ["S", "8i", 0.1959, 0.1959, 0.3379]], "relaxed_in": "r²SCAN", "starting_structure": "a measured one from the Crystallography Open Database"}, "ground_state": {"method": "r²SCAN", "program": "our DFT code", "energy_above_hull_meV_per_atom": 0, "magnetic_order": "none"}, "notes_on_the_results": {"notes": ["VASP then ran HSE06 on seven of the defect's structures and on the perfect cell, with the atoms held. Those are the states that were stable in r²SCAN or might become so, and the hybrid hasn't tested any other charge. The valence-band top is the perfect cell's highest level, moved by r²SCAN's step from its k-point to the true top, and the gap of 3.2 eV is HSE06's by our DFT code.", "As the Fermi level rises through the gap, the defect's charge goes from +3 to +1, then −1, then −3. (+3/+1) lies 0.55 eV above the valence-band top and 2.69 eV below the conduction-band bottom. It takes more than one electron at once, but there the charge +2 lies 0.07 eV higher, so near that a negative U isn't shown. (+1/−1) lies 1.22 eV above the valence-band top and 2.02 eV below the conduction-band bottom. It takes more than one electron at once (negative U), and there the charge 0 lies 0.45 eV higher. (−1/−3) lies 2.34 eV above the valence-band top and 0.91 eV below the conduction-band bottom. It takes more than one electron at once (negative U), and there the charge −2 lies 0.37 eV higher.", "Counting from the valence-band top, the study from r²SCAN's energies, in the same gap, has (+3/+2) at 0.40 eV; (+2/+1) at 0.55 eV; (+1/−1) at 1.13 eV; (−1/−3) at 2.24 eV.", "At a charge of −3, it has 4 S at 2.37 Å, where Ge had 4 S at 2.22 Å. At a charge of −1, it has 4 S at 2.25 to 2.40 Å, where Ge had 4 S at 2.22 Å, and lies 0.5 Å off the site, and 2 S atoms have moved 0.8 Å off their sites, and two S have formed a bond of 2.12 Å. At a charge of +1, it has 5 S at 2.20 to 2.56 Å, where Ge had 4 S at 2.22 Å, and lies 1.4 Å off the site, and one S atom has moved 1.5 Å towards the defect's site, and two S have formed a bond of 2.09 Å. At a charge of +3, it has 5 S at 2.35 to 2.47 Å and 1 Li at 2.80 Å, where Ge had 4 S at 2.22 Å, and lies 1.7 Å off the site, and one S atom has moved 1.7 Å towards the defect's site, and two S have formed a bond of 2.10 Å.", "This Li has no valence electron left to give once the defect's charge is −3, so at −1, +1 and +3 the further holes are on the host's atoms. Only the nearest neighbours are listed, so longer bonds may be left out.", "HSE06 often makes so wide a gap too narrow, by a few tenths of an eV or, in the widest, by over 2 eV, so levels may lie further from one edge or both than is given, and one just inside the true gap may be missed."], "on_the_method": {"known_error": "This sort of defect wasn't checked systematically, but donors' levels deeper than 0.1 eV were 0.3 eV from measured ones on average, and anion vacancies' 0.5 eV."}}, "run_times": {"this_property": ["Our DFT code, r²SCAN single point (8 atoms, 75 k-points): 6 s on 4 vCPUs (Intel Xeon).", "Our DFT code, HSE06 single point with band energies (8 atoms, 75 k-points, bands at 3 k-points): 24 s on 16 vCPUs (AMD EPYC).", "Our DFT code, r²SCAN single point with band energies (8 atoms, 5×5×5 k-mesh, bands at 4 k-points): 5 s on 4 vCPUs (Intel Xeon).", "Our DFT code, r²SCAN DFPT Γ-point phonons, permittivity and Born charges with their ground state (8 atoms, 5×5×5 k-mesh, further k-points of its own for the field's response): 18 s on 16 vCPUs (AMD EPYC).", "pydefect, finite-size charge corrections, 33 runs: 1 to 4 s each on 4 vCPUs, summing to 71 s.", "Its runs, timed or not, include those on the perfect crystal, and the semilocal search for the defect's structures."]}}